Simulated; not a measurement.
{"formula": "MoNi4", "space_group": "I4/m", "property": "phonon spectrum", "method": {"name": "harmonic phonons by finite displacements in r²SCAN", "program": "The DFT code for the forces and phonopy 4.13 for the interpolation, with our own scripts for the force constants and sums", "known_error": "In our tests on crystals that r²SCAN makes metals without moments, the entropy at 298 K was typically 2% from the measured one and at worst 13% too low (13 crystals), the highest optical frequency at Γ, without any longitudinal shift, typically 4% and at worst 14% (14), and the zone's boundary wasn't tested."}, "notes": ["The force constants are from frozen waves at 4 distinct wavevectors, on a superlattice that is at least 7 Å across.", "The electrons are smeared by 0.15 eV, which weakens any anomaly that comes from the Fermi surface.", "On a superlattice under 10 Å across the displacements may be off by 5% or more, since it has few of the long waves on which they rest.", "The sums over the modes are given whether or not the crystal survives to each temperature, and leave out anharmonicity, thermal expansion and the electrons' part.", "The k-points can move a metal's low modes far: in our tests a denser mesh raised one by half in one metal, and made a large imaginary one real in another.", "An instability that the Fermi surface causes between the calculated wavevectors could be missed, as could a weak one to a uniform strain.", "The Debye temperature is that of a Debye spectrum with the same mean frequency, and can lie far from the usual one, which rests on the sound waves.", "The dispersion's lines are in the reciprocal axes of the conventional cell, and run from Γ up to the wave that doubles the primitive cell. A point with * is interpolated, which is least sure for the lowest branches, and can make a real mode imaginary. On a superlattice under 10 Å across, a low mode with * can be off by half or more, as one was in our test of HfVGe.", "Wavevectors q are in the reciprocal axes of the conventional cell."], "values": {"has_imaginary_modes": false, "highest_frequency_cm-1": 284, "optical_frequencies_at_gamma_cm-1": [203, 203, 206, 214, 215, 220, 238, 238, 246, 246, 261, 261], "frequencies_at_zone_boundary_cm-1": {"q = (1/2, 1/2, 0)": [108, 133, 140, 151, 182, 198, 202, 203, 214, 223, 234, 236, 253, 254, 270], "q = (1/2, 0, 1/2)": [131, 144, 149, 151, 169, 172, 176, 186, 214, 233, 248, 254, 255, 270, 284], "q = (0, 0, 1)": [156, 161, 161, 166, 172, 177, 189, 189, 214, 214, 239, 251, 251, 267, 275]}, "dispersion_cm-1": {"(ζ, 0, 0)": {"ζ = 0": [0, 0, 0, 203, 203, 206, 214, 215, 220, 238, 238, 246, 246, 261, 261], "ζ = 1/4*": [44, 56, 87, 187, 199, 200, 211, 214, 215, 233, 238, 248, 251, 259, 264], "ζ = 1/2*": [89, 106, 161, 167, 185, 190, 203, 204, 214, 220, 225, 253, 256, 258, 270], "ζ = 3/4*": [129, 146, 159, 173, 176, 188, 194, 203, 208, 216, 227, 249, 253, 265, 275], "ζ = 1": [156, 161, 161, 166, 172, 177, 189, 189, 214, 214, 239, 251, 251, 267, 275]}, "(ζ, ζ, 0)": {"ζ = 0": [0, 0, 0, 203, 203, 206, 214, 215, 220, 238, 238, 246, 246, 261, 261], "ζ = 1/8*": [29, 40, 63, 193, 201, 203, 213, 214, 217, 238, 242, 243, 248, 261, 262], "ζ = 1/4*": [59, 78, 121, 174, 193, 196, 205, 211, 214, 236, 238, 248, 250, 256, 265], "ζ = 3/8*": [88, 113, 151, 167, 173, 193, 200, 206, 210, 235, 236, 241, 252, 253, 269], "ζ = 1/2": [108, 133, 140, 151, 182, 198, 202, 203, 214, 223, 234, 236, 253, 254, 270]}, "(0, 0, ζ)": {"ζ = 0": [0, 0, 0, 203, 203, 206, 214, 215, 220, 238, 238, 246, 246, 261, 261], "ζ = 1/4*": [101, 101, 136, 181, 181, 182, 185, 212, 212, 213, 224, 267, 267, 269, 269], "ζ = 1/2*": [154, 154, 163, 166, 171, 171, 188, 190, 190, 199, 227, 271, 274, 274, 274], "ζ = 3/4*": [157, 163, 164, 164, 175, 175, 179, 182, 208, 208, 254, 256, 261, 261, 277], "ζ = 1": [156, 161, 161, 166, 172, 177, 189, 189, 214, 214, 239, 251, 251, 267, 275]}}, "density_of_states": {"bin_width_cm-1": 20, "percent_of_modes": [0, 0, 0, 1, 1, 3, 6, 10, 13, 15, 14, 8, 12, 16, 1]}, "mean_frequency_cm-1": 201, "mean_frequency_by_element_cm-1": {"Mo": 186, "Ni": 205}, "debye_temperature_of_the_mean_frequency_K": 386, "widest_gap_cm-1": 0, "zero_point_energy_meV_per_atom": 37.4, "vibrational_free_energy_meV_per_atom": {"50 K": 37, "100 K": 35, "200 K": 22, "298 K": -2, "600 K": -117, "1000 K": -329}, "vibrational_entropy_J_per_K_mol_atoms": {"50 K": 1.1, "100 K": 6.7, "200 K": 18.8, "298 K": 27.6, "600 K": 44.3, "1000 K": 56.9}, "isochoric_heat_capacity_J_per_K_mol_atoms": {"50 K": 3.6, "100 K": 13.1, "200 K": 20.9, "298 K": 23.0, "600 K": 24.4, "1000 K": 24.8}, "isochoric_specific_heat_at_298_K_J_per_g_K": 0.347, "mean_on_site_force_constant_N_per_m": {"Mo": 209, "Ni": 154}, "rms_displacement_along_one_axis_at_298_K_Å": {"Mo": 0.056, "Ni": 0.064}, "rms_displacement_along_one_axis_at_0_K_Å": {"Mo": 0.032, "Ni": 0.039}, "rms_displacement_by_axis_at_298_K_Å": {"Mo": {"c": 0.055, "perpendicular to c": 0.057}, "Ni": {"c": 0.064, "perpendicular to c": 0.064}}}, "structure": {"cell": {"a": 5.673, "c": 3.52}, "sites": [["Mo", "2a", 0, 0, 0], ["Ni", "8h", 0.1988, 0.4008, 0]], "relaxed_in": "r²SCAN", "starting_structure": "a measured one from the Crystallography Open Database"}, "ground_state": {"method": "r²SCAN", "program": "dft", "energy_above_hull_meV_per_atom": 6, "magnetic_order": "none"}, "notes_on_the_results": {"notes": ["The zone's boundary is listed only where a wave doubles the cell. The softest mode there has 51% of its kinetic energy on Mo and 49% on Ni, and moves the atoms mostly perpendicular to c. Mo moves furthest.", "The spectrum has no gap wider than 6 cm⁻¹."]}, "run_times": {"this_property": ["r²SCAN single point (5 atoms, 1,440 k-points): 11 s on 4 vCPUs (AMD EPYC).", "r²SCAN single point, 24 runs: from 20 s (5 atoms, 1,440 k-points) to 1.8 min (10 atoms, 720 k-points) on 16 vCPUs, summing to 25 min.", "phonopy, phonon spectrum and thermal properties from given force constants (5 atoms): 2 s on 4 vCPUs (AMD EPYC).", "phonopy, phonon density of states from given force constants (5 atoms): 1 s on 4 vCPUs (AMD EPYC).", "phonopy, phonon dispersion from given force constants (5 atoms): 1 s on 4 vCPUs (AMD EPYC).", "Together these used 6.6 vCPU-hours."]}}